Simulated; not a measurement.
{"formula": "RuGa2", "space_group": "Fddd", "property": "a calculation that gave no result", "of": "the cohesive energy", "method": {"name": "diffusion Monte Carlo on cohesion, starting from the crystal as relaxed in r²SCAN", "program": "Quantum ESPRESSO 7.5", "in_general": "Fixed-node diffusion Monte Carlo on LDA's orbitals with ccECP pseudopotentials, extrapolated from two supercells and two time steps, without vibrations or spin–orbit coupling. In our tests this set-up missed twelve simple crystals' measurements without zero-point energy (Goldzak et al., 2022) by 0.05 eV per atom on average and 0.12 at most. r²SCAN's average was 0.06. This set-up missed some compounds of Ti or later groups' metals by up to 0.8. Quantum ESPRESSO gives the crystal's orbitals and size corrections, and QMCPACK its energy. The free atoms are QMCPACK's on PySCF's orbitals, or PySCF's alone for H, Li, Be, Na and Mg. Our own scripts extrapolate the energies."}, "notes": ["Its times may leave out other runs that it had begun."], "structure": {"origin_choice": 2, "cell": {"a": 4.726, "b": 8.186, "c": 8.682}, "sites": [["Ru", "8a", 0.125, 0.125, 0.125], ["Ga", "16f", 0.125, 0.4556, 0.125]], "relaxed_in": "r²SCAN", "starting_structure": "a calculated one from the Materials Project"}, "notes_on_the_results": {"notes": ["The calculation failed on RuGa₂ in Fddd. It has almost no gap in LDA, whose orbitals this tool takes, and the tool is set up only for a clear one."]}, "run_times": {"this_calculation": ["Quantum ESPRESSO, LDA ground states without and with the KZK finite-size correction (6 atoms, 6×6×6 k-mesh, 370 Ry cutoff): 8.8 min on 16 vCPUs (AMD EPYC)."]}}